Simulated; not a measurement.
{"formula": "Ca2Zn3Ga4Al", "space_group": "P-4m2", "property": "Bader charges", "method": {"name": "r²SCAN, with Bader's analysis of the density", "program": "our DFT code", "known_error": "In our tests on over 100 crystals, our DFT code's and VASP's mean charges of an element differed by 0.01 e in the median, and by about 0.3 e at most, in perchlorates, where our DFT code's match a calculation with all the electrons."}, "notes": ["Sites are numbered by element in the order of the structure's list, and are given only where an element's atoms differ by 0.05 e or more.", "A Bader charge is not an oxidation state: in a salt it's usually smaller, and in an alloy it also counts how the atoms share the space.", "Our own script averages the atoms' charges, and gives any maximum of the density on a bond between two like atoms of a non-metal or metalloid to those atoms.", "Electrons between the atoms, as in an electride, count as an atom's unless the density has a maximum there."], "values": {"mean_charges_e": {"Ca": 1.39, "Zn": -0.34, "Ga": -0.74, "Al": 1.21}, "charges_of_unlike_sites_e": {"Zn1": -0.21, "Zn2": -0.41, "Ga1": -0.25, "Ga2": -0.25, "Ga3": -1.23}, "mean_basin_volumes_Å3": {"Ca": 14.3, "Zn": 18.8, "Ga": 22.9, "Al": 12.1}}, "structure": {"cell": {"a": 4.114, "c": 11.142}, "sites": [["Ca", "2g", 0, 0.5, 0.2524], ["Zn", "1a", 0, 0, 0], ["Zn", "2g", 0, 0.5, 0.639], ["Ga", "1c", 0.5, 0.5, 0.5], ["Ga", "1d", 0, 0, 0.5], ["Ga", "2g", 0, 0.5, 0.8592], ["Al", "1b", 0.5, 0.5, 0]], "relaxed_in": "r²SCAN", "starting_structure": "a calculated one from the Alexandria database"}, "ground_state": {"method": "r²SCAN", "program": "our DFT code", "energy_above_hull_meV_per_atom": 8, "magnetic_order": "none"}, "run_times": {"this_property": ["Our DFT code, r²SCAN single point with Bader charges (10 atoms, 432 k-points): 37 s on 4 vCPUs (AMD EPYC)."]}}